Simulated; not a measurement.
{"formula": "VPd6Bi", "space_group": "P4/mmm", "property": "orbital make-up of the electronic states", "method": {"name": "r²SCAN, with Löwdin's projections of the states", "program": "our DFT code", "known_error": "In our tests on 61 crystals, our DFT code and VASP agreed within 0.05 eV on a centre and 1 point on a share nine times in ten, but another choice of orbitals often changes a share by 10 to 60% of itself, and typically moves a centre by 0.1 eV, or by 0.3 for an early metal's d and 0.7 for a metal's p."}, "notes": ["Our DFT code projects the states on free atoms' orbitals, made orthogonal by Löwdin's method, and our own script averages over energy, so counts and shares are approximate.", "A shell's centre is the mean energy of the middle 80% of its filled states, over all its element's atoms, and its marks are the means around their 10% and 90% points. Its count includes its share of the bonds, so a formally empty shell has one too.", "Energies are from the Fermi level, and states are counted down to −12 eV, or −17 for V 3d, Bi 6s and Bi 6p. A shell may have gaps between its marks, so its centre is a mean and needn't be a level. Weight in a distant band can pull a mark far out, and the centre too.", "Densities of states are of both spins, and are converged to about 5%, except beside narrow peaks and in dips. Those at the Fermi level are averaged over about 0.1 eV, so beside a steep edge they take in its tail.", "The rest of the states lies in shells that aren't named, such as most elements' outer s, or in no orbital, as between the atoms. Most metals' empty p shells aren't projected on, so their neighbours' counts and shares take in part of that weight.", "These states are calculated without spin–orbit coupling, which would split Bi 6p.", "The remaining notes are on the crystal's structure and ground state.", "r²SCAN can give a metal moments that are too large, or that the real one lacks, and can choose the wrong order."], "values": {"filled_shells": {"V 3d": {"electrons_per_atom": 3.6, "centre_eV": -1.93, "lower_mark_eV": -4.6, "upper_mark_eV": -0.2}, "Pd 4d": {"electrons_per_atom": 9.3, "centre_eV": -3.0, "lower_mark_eV": -4.8, "upper_mark_eV": -1.1}, "Bi 6s": {"electrons_per_atom": 1.7, "centre_eV": -11.42, "lower_mark_eV": -12.8, "upper_mark_eV": -2.6}, "Bi 6p": {"electrons_per_atom": 3.0, "centre_eV": -4.59, "lower_mark_eV": -6.3, "upper_mark_eV": -1.0}}, "states_at_the_fermi_level_per_eV_per_atom": 0.56, "mean_states_per_eV_per_atom_in_ranges_from_the_fermi_level": {"−1.5 to 0 eV": 0.88, "−0.3 to 0 eV": 0.52, "0 to 0.3 eV": 0.66, "0 to 1.5 eV": 0.6}, "shares_at_the_fermi_level_percent": {"Pd 4d": 39, "V 3d": 38, "Bi 6p": 13, "the rest": 10}, "states_at_the_fermi_level_per_eV_per_atom_of_its_element": {"V 3d": 1.73, "Pd 4d": 0.29, "Bi 6s": 0.016, "Bi 6p": 0.56}}, "structure": {"cell": {"a": 3.994, "c": 7.984}, "sites": [["V", "1a", 0, 0, 0], ["Pd", "1c", 0.5, 0.5, 0], ["Pd", "1d", 0.5, 0.5, 0.5], ["Pd", "4i", 0, 0.5, 0.2326], ["Bi", "1b", 0, 0, 0.5]], "relaxed_in": "r²SCAN", "starting_structure": "a calculated one from the Alexandria database"}, "ground_state": {"method": "r²SCAN", "program": "our DFT code", "energy_above_hull_meV_per_atom": 9, "magnetic_order": "antiferromagnetic"}, "notes_on_the_results": {"notes": ["Within 1.5 eV of the Fermi level the density of states, per eV and atom and averaged over about 0.1 eV, is highest (1.47) at the lower end of that range. Within 1.5 eV of the Fermi level it is lowest (0.44) at the upper end of that range."]}, "run_times": {"this_property": ["Our DFT code, r²SCAN single point with density of states, 2 runs (16 atoms, 1,296-point k-mesh for the density of states, spin-polarised): 1.7 min (245 k-points) and 3.1 min (700 k-points) on 16 vCPUs (AMD EPYC)."]}}